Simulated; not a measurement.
{"formula": "BaAgSb", "space_group": "P6_3/mmc", "property": "dielectric response", "method": {"name": "r²SCAN perturbation theory for the field, and r²SCAN+rVV10 finite displacements for the vibrations, at 0 K", "program": "dft"}, "notes": ["The indices and the reflectance, at normal incidence, hold well below the gap and above the vibrations, and the polarisability is by Clausius and Mossotti's relation. A single permittivity is a mean over directions, and the single index and the reflectance follow from the mean electronic permittivity. The principal indices are listed lowest first, and the birefringence is their spread.", "Tensors have x along a and y in the plane of a and b, and a Born tensor is that of the atom at its site's listed position, with a row for each direction of the field.", "The listed frequencies are harmonic, at Γ and transverse, with each degenerate set given once. Stability away from Γ wasn't calculated.", "The remaining notes are on the crystal's structure and ground state.", "With spin–orbit coupling a gap in r²SCAN+rVV10 is usually too narrow, so it needn't be nearer the real one than the gap without."], "caution": "Some of these results are doubtful; see the notes after them.", "values": {"static_permittivity": 19.7, "electronic_permittivity": 12.5, "ionic_permittivity": 7.16, "refractive_index": 3.54, "principal_refractive_indices": [2.971, 3.79, 3.79], "birefringence": 0.819, "reflectance_below_the_gap": 0.313, "electronic_polarisability_Å3_per_formula_unit": 17.7, "static_permittivity_tensor": [[20.2, 0, 0], [0, 20.2, 0], [0, 0, 18.7]], "electronic_permittivity_tensor": [[14.4, 0, 0], [0, 14.4, 0], [0, 0, 8.83]], "born_charges_e": [{"site": "Ba", "mean": 2.61, "tensor": [[2.4, 0, 0], [0, 2.4, 0], [0, 0, 3.04]]}, {"site": "Ag", "mean": 0.62, "tensor": [[1.01, 0, 0], [0, 1.01, 0], [0, 0, -0.16]]}, {"site": "Sb", "mean": -3.23, "tensor": [[-3.41, 0, 0], [0, -3.41, 0], [0, 0, -2.87]]}], "infrared_active_frequencies_cm-1": [59, 87, 97, 145], "permittivity_that_each_adds": [1.2, 2.22, 2.09, 1.65], "other_optical_frequencies_cm-1": [58, 64, 69, 86, 118, 147], "highest_polar_longitudinal_frequency_cm-1": 159}, "structure": {"cell": {"a": 4.843, "c": 9.202}, "sites": [["Ba", "2a", 0, 0, 0], ["Ag", "2c", "1/3", "2/3", 0.25], ["Sb", "2d", "1/3", "2/3", 0.75]], "relaxed_in": "r²SCAN+rVV10", "starting_structure": "a calculated one from the Materials Project"}, "ground_state": {"method": "r²SCAN+rVV10", "program": "dft", "energy_above_hull_meV_per_atom": 0, "magnetic_order": "none"}, "notes_on_the_results": {"notes": ["The least direct gap is only 0.78 eV in r²SCAN, whose gaps are usually too narrow, so the electronic permittivity and the figures that follow from it may be too large. In our tests r²SCAN's ε∞ was 7% above measurement in GaAs, but 29% in Cu₂O, whose band edge has d states.", "Of the 7.16 that the ions add to the mean permittivity, 2.22 comes from the vibration at 87 cm⁻¹ (kinetic energy 61% Ba, 26% Ag and 12% Sb), 2.09 from that at 97 cm⁻¹ (62% Ba, 22% Sb and 15% Ag) and 1.65 from that at 145 cm⁻¹ (55% Sb and 44% Ag). The lowest vibration that adds 0.1 or more is at 59 cm⁻¹ (55% Ag and 45% Sb), and adds 1.20. The polar vibrations' mean frequency, weighted by what each adds and taken over inverse squares, is 88 cm⁻¹.", "The lowest optical vibration's kinetic energy is 56% Ag and 44% Sb, and the highest one's 56% Sb and 44% Ag.", "Spin–orbit coupling more than halves the gap in r²SCAN+rVV10, so these values, which leave it out, may be far off.", "With so narrow a gap the electronic permittivity can be far off.", "The structure's symmetry forbids piezoelectricity.", "The remaining notes are on the crystal's structure and ground state.", "In r²SCAN+rVV10, a gap as narrow as this crystal's is often half the real one, or less."], "on_the_method": {"known_error": "In our tests against measurements, in r²SCAN, electronic permittivities over 5, in transition metals' compounds, were typically 16% too high (12 crystals), and static ones under 20 in those compounds were 13% off (10, mostly measured at room temperature)."}}, "run_times": {"this_property": ["r²SCAN+rVV10 finite-difference Γ-point phonons with their ground state (6 atoms, 256 k-points): 33 s on 16 vCPUs (AMD EPYC).", "r²SCAN DFPT permittivity and Born charges with their ground state (6 atoms, 256 k-points, 256-point k-mesh for the density and further k-points of its own for the field's response): 36 s on 16 vCPUs (AMD EPYC).", "Together these used 18 vCPU-minutes."]}}